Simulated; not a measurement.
{"formula": "CaIrO3", "space_group": "Cmcm", "property": "Raman spectrum", "method": {"name": "harmonic modes at Γ, from force constants by displacements in r²SCAN", "program": "The DFT code, with our own scripts for the modes and their symmetries", "known_error": "In our tests on 8 metals, half of 23 measured Raman lines were met within 2.1%, but three were 13 to 15% off."}, "notes": ["Only a few kinds of bond are examined in naming a mode's motion, so it may also stretch others.", "The lines' areas aren't calculated.", "The magnetic order has less symmetry than the atoms, and the modes are averaged over its domains, so any splitting that it causes is left out.", "Scattering by magnons is left out.", "The k-points can move a metal's low modes far: in our tests a denser mesh raised one by half in one metal, and made a large imaginary one real in another.", "The values leave out spin–orbit coupling.", "The remaining notes are on the crystal's structure and ground state.", "Without a U, r²SCAN can turn an insulating oxide or halide with moments into a metal.", "The magnetic orders were compared without spin–orbit coupling, which is strong on Ir, and can change which is lowest.", "r²SCAN can give a metal moments that are too large, or that the real one lacks, and can choose the wrong order."], "caution": "Some of these results are doubtful; see the notes after them.", "values": {"lines_allowed_by_symmetry": 12, "strongest_line_cm-1": null, "strongest_line_percent_of_area": null, "strongest_line_efficiency_1e-9_per_cm_per_sr": null, "total_efficiency_1e-9_per_cm_per_sr": null, "lines": [{"frequency_cm-1": 155, "symmetry": "B1g", "kinetic_energy_and_motion": "Ca 86%"}, {"frequency_cm-1": 219, "symmetry": "B3g", "kinetic_energy_and_motion": "Ca 87%"}, {"frequency_cm-1": 222, "symmetry": "Ag", "kinetic_energy_and_motion": "Ca 92%"}, {"frequency_cm-1": 294, "symmetry": "B3g", "kinetic_energy_and_motion": "O 87%"}, {"frequency_cm-1": 322, "symmetry": "Ag", "kinetic_energy_and_motion": "O 96%"}, {"frequency_cm-1": 325, "symmetry": "B1g", "kinetic_energy_and_motion": "O 87%"}, {"frequency_cm-1": 462, "symmetry": "Ag", "kinetic_energy_and_motion": "O 97%"}, {"frequency_cm-1": 487, "symmetry": "B2g", "kinetic_energy_and_motion": "O 100%; stretches Ir–O"}, {"frequency_cm-1": 521, "symmetry": "B1g", "kinetic_energy_and_motion": "O 99%; stretches Ir–O"}, {"frequency_cm-1": 524, "symmetry": "B3g", "kinetic_energy_and_motion": "O 100%; stretches Ir–O"}, {"frequency_cm-1": 581, "symmetry": "Ag", "kinetic_energy_and_motion": "O 100%; stretches Ir–O"}, {"frequency_cm-1": 648, "symmetry": "B3g", "kinetic_energy_and_motion": "O 100%; stretches Ir–O"}], "optical_modes_by_where_symmetry_allows_them": {"Raman": "4Ag + 3B1g + B2g + 4B3g", "infrared": "5B1u + 5B2u + 3B3u", "neither Raman nor infrared": "2Au"}}, "structure": {"cell": {"a": 3.17, "b": 9.778, "c": 7.288}, "sites": [["Ca", "4c", 0, 0.2483, 0.25], ["Ir", "4a", 0, 0, 0], ["O", "4c", 0, 0.9217, 0.25], ["O", "8f", 0, 0.3745, 0.5506]], "relaxed_in": "r²SCAN", "starting_structure": "a measured one from the Crystallography Open Database"}, "ground_state": {"method": "r²SCAN", "program": "dft", "energy_above_hull_meV_per_atom": 0, "magnetic_order": "antiferromagnetic", "kind_of_order_is_decided_in_this_method": false}, "notes_on_the_results": {"notes": ["In r²SCAN the crystal has no gap, so any laser would be in resonance.", "A separate calculation of its harmonic spectrum, by frozen waves, found no imaginary mode at its own wavevectors.", "The remaining notes are on the crystal's structure and ground state.", "Learned potentials relaxed some other structures of this formula and put them higher, and DFT didn't calculate them, so one may still be lower.", "The magnetic order is undecided, since the lowest states are too close to rank with confidence.", "Spin–orbit coupling takes the ground state's density of states at the Fermi level from 0.24 to 0.34 per eV per atom."]}, "run_times": {"this_property": ["r²SCAN finite-difference Γ-point phonons with their ground state (20 atoms, 480 k-points, spin-polarised): 70 min on 16 vCPUs (AMD EPYC)."]}}